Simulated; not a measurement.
{"formula": "YbGeBr4", "space_group": "P2/m", "property": "relaxed structure and formation energy", "method": {"name": "r²SCAN+rVV10", "program": "our DFT code", "known_error": "On layered crystals in our tests, it missed measured formation enthalpies by 0.08 eV per atom and volumes by 1.9% on average. Its competing phases and elements may have used any of our builds. Put on one zero, their energies agreed within 0.13 meV per atom in nine of ten, but about one magnetic run in fifty ended in another state."}, "notes": ["A learned potential took the relaxation's first steps, and DFT finished it. No distortion of lower symmetry was looked for, except any that an order of spins or orbitals brings, so the crystal may be unstable against one.", "The hull is built from a list of measured and predicted phases of these elements, in the same method. Most of those were relaxed by a learned potential and then loosely by DFT, which in a few left the potential's cell as it was.", "A label such as Br1 counts that element's sites, in the structure's order.", "The formation energy is relative to fcc Yb, diamond Ge and solid Br₂.", "Our list of phases has no other structure of this formula, so none was compared.", "r²SCAN binds trivalent Yb too weakly, by about 0.6 eV for each Yb atom beyond its usual error, and divalent YbCl₂ by 0.4, in our tests against measurement.", "With spin–orbit coupling a gap in r²SCAN+rVV10 is usually too narrow, so it needn't be nearer the real one than the gap without."], "caution": "Some of these results are doubtful; see the notes after them.", "structure": {"cell": {"a": 6.282, "b": 4.097, "c": 7.064, "beta": 89.94}, "sites": [["Yb", "1a", 0, 0, 0], ["Ge", "1f", 0, 0.5, 0.5], ["Br", "2m", 0.2515, 0, 0.3374], ["Br", "2n", 0.2558, 0.5, 0.8296]], "relaxed_in": "r²SCAN+rVV10", "before_relaxation": {"source": "a calculated one from the Open Quantum Materials Database", "space_group": "P2/m", "cell": {"a": 6.963, "b": 4.168, "c": 7.222, "beta": 90.33}, "sites": [["Yb", "1a", 0, 0, 0], ["Ge", "1f", 0, 0.5, 0.5], ["Br", "2m", 0.2253, 0, 0.3386], ["Br", "2n", 0.2265, 0.5, 0.8303]]}}, "values": {"formation_energy_eV_per_atom": -1.37, "energy_above_hull_meV_per_atom": 68, "cohesive_energy_eV_per_atom": 3.41, "band_gap_eV": 0.21, "gap_is_direct": true, "least_direct_gap_eV": 0.21, "density_g_per_cm3": 5.16, "volume_Å3_per_atom": 30.3, "magnetic_order": "none", "formation_energy_with_spin_orbit_eV_per_atom": -1.352, "band_gap_with_spin_orbit_eV": 0.0, "states_at_fermi_level_with_spin_orbit_per_eV_per_atom": null, "dimensions_of_bonding": 2, "is_polar": false, "nearest_neighbours_Å": {"Ge–Br": 2.83, "Yb–Br": 2.86}, "neighbours": {"Yb": "6 Br (2 at 2.86 and 4 at 2.87 Å) [YbBr₆ octahedron]", "Ge": "6 Br at 2.83 Å [GeBr₆ octahedron]", "Br1": "2 Ge at 2.83 Å and 1 Yb at 2.86 Å", "Br2": "1 Ge at 2.83 Å and 2 Yb at 2.87 Å"}, "lowest_mixture_of_other_formulas": [{"formula": "Yb2Br5", "space_group": "P2_1/m", "share_of_atoms": 0.583, "formation_energy_eV_per_atom": -2.104, "structure_is_by_analogy": true}, {"formula": "GeBr2", "space_group": "P2_1/c", "share_of_atoms": 0.375, "formation_energy_eV_per_atom": -0.563, "structure_is_from": "the Materials Project"}, {"formula": "Ge", "share_of_atoms": 0.042}], "energy_above_that_mixture_meV_per_atom": 68}, "notes_on_the_results": {"notes": ["The values with spin–orbit coupling rest on a further run, with no atom moved. All the others leave it out. In our tests on six compounds, our DFT code and VASP differed by 0.01 eV per atom on average in the coupling's effect on the formation energy. The states vary steeply with energy near the Fermi level, so their average can be far from the density at that level itself.", "With a gap as narrow as this crystal's, r²SCAN+rVV10 can put the wrong valley lowest, as it does in Ge.", "Through its 6 Br, Yb shares edges with 2 Yb and 4 Ge. Through its 6 Br, Ge shares edges with 4 Yb and 2 Ge.", "The strongest bonds, judged by their lengths, form layers, and the shortest contact between those is Br–Br at 3.88 Å.", "No moments survive from a start with parallel spins.", "The band gap is direct, at the zone-boundary point k = (0, 0, 0.5). The valence bands are as high at Γ, to within 0.01 eV. r²SCAN puts ytterbium's filled 4f states too high, so the real gap may be much wider than r²SCAN's. Here k is in the reciprocal axes of the conventional cell.", "With spin–orbit coupling any gap is at most 0.01 eV."]}, "run_times": {"relaxation_and_ground_state": ["The learned potential PET-MAD, first guess at the structure, which DFT may not use (6 atoms): 10 s on 4 vCPUs (AMD EPYC).", "Our DFT code, r²SCAN+rVV10 single point, 5 runs (6 atoms): from 5 s (60 k-points, light settings) to 16 s (60 k-points, spin-polarised, light settings) on 4 vCPUs (Intel Xeon), summing to 57 s.", "Our DFT code, r²SCAN+rVV10 relaxation, 3 runs (6 atoms): from 3 s (96 k-points, 2 steps) to 11 s (90 k-points, 7 steps) on 16 vCPUs, summing to 21 s.", "Our DFT code, r²SCAN+rVV10 single point with band energies (6 atoms, 128 k-points, bands at 210 k-points): 11 s on 16 vCPUs (Intel Xeon).", "Our DFT code, r²SCAN+rVV10 single point with band energies (6 atoms, 128 k-points, bands at 47 k-points): 22 s on 4 vCPUs (Intel Xeon).", "Our DFT code, r²SCAN+rVV10+SOC single point with band energies (6 atoms, 60 k-points, bands at 13 k-points): 4 s on 16 vCPUs (AMD EPYC).", "Our DFT code, r²SCAN+rVV10+SOC single point with density of states (6 atoms, 96 k-points, 768-point k-mesh for the density of states): 39 s on 16 vCPUs (AMD EPYC).", "Together these used 26 vCPU-minutes."]}}